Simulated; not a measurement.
{"formula": "LaNi2Sn2", "space_group": "I4/mmm", "property": "plasma frequency and Fermi velocity", "method": {"name": "r²SCAN", "program": "The DFT code and BoltzTraP2 26.3.1", "known_error": "In our tests on 28 metals, its plasma frequencies missed the measured ones by 13% in the median and were mostly too high, most of all in the magnets Fe and FeSn, at 1.7 and 2.6 times the measured."}, "notes": ["BoltzTraP2 interpolated the bands from 180 irreducible k-points. The sums over the Fermi surface are at 300 K, without spin–orbit coupling. The plasma frequency is Drude's, unscreened. All electrons are taken to have one mean free path λ, which isn't calculated. Correlations that make electrons heavier are left out.", "The remaining notes are on the crystal's structure and ground state.", "A real form can lie above another if it is made at high pressure or temperature. DFT can also misrank two forms, as r²SCAN puts rutile above anatase, and hcp Co above bcc."], "caution": "The crystal's structure or ground state is in some doubt; see the notes after the results.", "values": {"plasma_frequency_eV": 4.53, "rms_fermi_velocity_1e5_m_per_s": 4.65, "resistivity_times_mean_free_path_1e-16_ohm_m2": 12.4, "lowest_plasma_frequency_eV": 4.27, "highest_plasma_frequency_eV": 5.01, "resistivity_times_mean_free_path_along_best_axis_1e-16_ohm_m2": 10.8, "resistivity_times_mean_free_path_along_worst_axis_1e-16_ohm_m2": 13.4}, "structure": {"cell": {"a": 4.467, "c": 10.431}, "sites": [["La", "2a", 0, 0, 0], ["Ni", "4d", 0, 0.5, 0.25], ["Sn", "4e", 0, 0, 0.3603]], "relaxed_in": "r²SCAN", "starting_structure": "a calculated one from the Materials Project"}, "ground_state": {"method": "r²SCAN", "program": "dft", "energy_above_hull_meV_per_atom": 49, "magnetic_order": "none"}, "notes_on_the_results": {"notes": ["The plasma frequency is 4.27 eV in the ab plane and 5.01 along c, with a root mean square of 4.53. On their own k-mesh, these sums have 0.76 states per eV and atom at the Fermi level.", "The resistivity times λ is 13.4 × 10⁻¹⁶ Ω m² in the ab plane and 10.8 along c, with a harmonic mean of 12.4.", "The remaining notes are on the crystal's structure and ground state.", "The crystal lies 49 meV per atom above another structure of this formula, one from OQMD in space group P2_1/m."]}, "run_times": {"this_property": ["r²SCAN single point with band energies, 3 runs (5 atoms, 512 k-points): from 11 s (bands at 89 k-points) to 19 s (bands at 320 k-points) on 4 vCPUs (AMD EPYC), summing to 46 s.", "BoltzTraP2, band interpolation and Boltzmann transport, 2 runs (5 atoms, 4 bands): 5 s (89 irreducible k-points) and 5 s (180 irreducible k-points) on 4 vCPUs (AMD EPYC).", "Together these used 3.7 vCPU-minutes."]}}